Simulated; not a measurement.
{"material": "amorphous Si₃₇Sb₂₀Te₄₃", "nominal_atomic_percent": {"Sb": 20.0, "Si": 37.0, "Te": 43.0}, "how_its_cells_were_made": "A learned potential (a NEP) cooled 6 melts of about 100 atoms (starting temperature 1200 K) at 0.7 K/ps, under 0.3 GPa, and another, PET-MAD, annealed them. VASP, in r²SCAN+rVV10 without spin, then relaxed each glass's atoms and volume at 0 K. The melts were cooled under a load, which was chosen to bring six trial glasses near their measured densities. So fast a quench leaves more disorder than a real glass has, and the composition may really crystallise or unmix.", "cell": "Number 4 of 6. One cell's values scatter about the glass's.", "atoms_in_the_cell": {"Sb": 20, "Si": 37, "Te": 43}, "structure": {"method": "A learned potential's quench, last relaxed in r²SCAN+rVV10 by our DFT code.", "cubic_cell_side_angstrom": 14.748, "positions_angstrom": {"Sb": [[12.02, 3.08, 10.53], [12.44, 13.31, 4.21], [13.59, 4.94, 1.6], [2.54, 2.87, 2.45], [9.01, 4.96, 3.58], [14.27, 11.2, 8.09], [8.91, 6.73, 12.22], [12.49, 5.46, 13.69], [1.37, 9.75, 6.41], [2.44, 13.1, 3.82], [13.89, 8.68, 11.11], [14.18, 3.47, 12.49], [14.15, 1.0, 4.56], [6.82, 10.67, 1.05], [9.9, 10.12, 0.3], [7.58, 4.2, 11.84], [3.87, 7.38, 4.12], [8.48, 12.15, 5.7], [9.84, 14.5, 4.77], [5.31, 7.22, 9.75]], "Si": [[3.16, 0.83, 6.4], [9.0, 8.08, 8.26], [12.48, 12.34, 6.57], [1.23, 14.37, 5.86], [14.74, 14.72, 9.68], [7.44, 10.34, 11.87], [14.19, 7.47, 13.44], [0.95, 9.41, 1.84], [4.06, 11.82, 12.62], [3.49, 13.39, 10.9], [5.44, 7.33, 13.58], [11.35, 1.64, 0.64], [10.64, 10.91, 6.56], [10.59, 9.16, 5.02], [7.9, 14.71, 0.79], [3.11, 12.64, 8.68], [6.75, 8.97, 8.5], [6.26, 11.69, 13.41], [1.63, 6.65, 13.49], [9.48, 6.28, 9.71], [13.79, 8.83, 0.59], [13.95, 2.1, 9.05], [3.32, 10.35, 8.1], [6.71, 8.07, 11.78], [2.97, 9.86, 12.02], [0.96, 13.36, 7.98], [12.62, 7.43, 2.08], [11.72, 14.08, 7.96], [3.19, 2.72, 7.83], [9.45, 7.39, 6.07], [1.26, 7.67, 9.88], [5.04, 0.39, 11.1], [6.84, 14.0, 13.54], [5.39, 3.7, 4.75], [3.29, 8.89, 9.94], [3.3, 8.31, 13.76], [2.92, 9.88, 0.76]], "Te": [[4.46, 1.34, 4.28], [10.29, 7.38, 1.17], [1.09, 0.21, 2.12], [0.9, 3.76, 8.24], [12.57, 11.03, 0.33], [9.75, 2.58, 13.68], [7.82, 2.5, 0.92], [10.75, 5.24, 5.82], [6.9, 11.27, 9.59], [10.34, 14.1, 1.25], [2.83, 12.32, 0.05], [0.63, 10.88, 12.04], [9.0, 10.33, 3.5], [4.37, 4.75, 6.83], [7.53, 14.63, 11.16], [13.53, 1.23, 14.23], [4.82, 13.88, 7.28], [0.28, 11.31, 3.39], [0.83, 7.18, 7.44], [12.44, 13.81, 10.39], [4.76, 2.56, 9.83], [5.14, 4.87, 13.1], [1.51, 0.1, 11.69], [1.06, 3.89, 4.46], [9.27, 14.52, 7.66], [1.33, 7.17, 2.93], [1.83, 5.56, 11.18], [9.95, 10.39, 12.26], [4.4, 9.94, 2.86], [4.91, 5.07, 2.64], [7.25, 6.84, 4.97], [4.73, 0.71, 13.63], [1.87, 4.4, 14.63], [11.59, 3.07, 2.73], [10.75, 9.81, 8.81], [7.97, 4.4, 9.01], [12.53, 1.6, 7.01], [5.3, 9.78, 6.55], [7.69, 2.73, 4.74], [6.43, 13.51, 2.37], [12.01, 5.76, 9.5], [6.87, 7.69, 0.83], [12.92, 8.45, 4.39]]}}, "density": {"method": "The volume that VASP's r²SCAN+rVV10 gave after the learned potential's quench.", "known_error": "It was about 4% under the measured density in 32 chalcogenide glasses and films.", "g_per_cm3": 4.64}, "thermal_conductivity": {"method": "Calculated by the harmonic theory of Allen and Feldman, in r²SCAN+rVV10 without spin, by our plane-wave PAW DFT code. That relaxed the cell's atoms again at its volume, to 0.003 eV/Å, and found its force constants by perturbation theory, at 300 eV and Γ. They were interpolated to 4×4×4 wavevectors. The long-ranged forces of the Born charges are left out in this cell, where the filled and empty levels at that k-point, which may be a defect's, lie within 0.5 eV, and the levels there are smeared by 0.05 eV. A mode's diffusivity sums its couplings to the others by the heat flux, and we gave that sum's delta function a Gaussian's standard deviation of 0.39 meV, which is four spacings of the lower half of the modes. The modes have Bose–Einstein statistics, and the structure is frozen at every temperature. Anharmonicity, the long free paths of sound waves, any electrons' heat and a film's interfaces are left out.", "known_error": "It usually reads low, and it failed its check on changes. For about 35 chalcogenide glasses and films at room temperature, it gave a median of about 0.75 of the measured value, and 0.6 to 1.15 for eight in ten. Most bulk selenides read about 0.7, as did Ge₂Sb₂Te₅, the best-measured film, while one laboratory's films and two Te-rich glasses mostly read high. It followed the changes among bulk Ge–Ga–Se glasses, but among like tellurides it did worse than assuming none. Other temperatures are unchecked, and many such glasses soften or crystallise below 600 K.", "at_300_k_w_per_m_k": 0.128, "along_x_y_and_z_at_300_k_w_per_m_k": [0.133, 0.124, 0.126], "by_temperature_w_per_m_k": {"100 K": 0.117, "150 K": 0.123, "200 K": 0.126, "250 K": 0.127, "300 K": 0.128, "400 K": 0.129, "500 K": 0.129, "600 K": 0.129}}, "run_times": ["r²SCAN+rVV10 relaxation, perturbation theory and Allen–Feldman sums in our DFT code (100 atoms): 720 s on 16 vCPUs (AMD EPYC)."]}